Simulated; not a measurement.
{"formula": "K2MgWO2(PO4)2", "space_group": "P4_12_12", "property": "band gap", "method": {"name": "HSE06, without phonons or spin–orbit coupling, but for the values that name the coupling", "program": "dft"}, "notes": ["The change that spin–orbit coupling makes to the gap is from HSE06 made self-consistent with it."], "structure": {"cell": {"a": 9.192, "c": 10.761}, "sites": [["K", "8b", 0.0009, 0.2869, 0.0427], ["Mg", "4a", 0.3632, 0.3632, 0], ["W", "4a", 0.8879, 0.8879, 0], ["P", "8b", 0.1708, 0.3235, 0.747], ["O", "8b", 0.0023, 0.9549, 0.1183], ["O", "8b", 0.0085, 0.3142, 0.7674], ["O", "8b", 0.0132, 0.7166, 0.9728], ["O", "8b", 0.2206, 0.2421, 0.6281], ["O", "8b", 0.2356, 0.7565, 0.1071]], "relaxed_in": "r²SCAN", "starting_structure": "a calculated one from the Materials Cloud three-dimensional crystals database, as copied in the data set Massive Atomic Diversity"}, "values": {"band_gap_eV": 4.95, "gap_type": "direct", "valence_top_at": "Γ", "conduction_bottom_at": "Γ", "least_direct_gap_eV": 4.95, "band_gap_with_spin_orbit_eV": 4.86, "gap_type_with_spin_orbit": "indirect, but nearly direct", "least_direct_gap_with_spin_orbit_eV": 4.89}, "ground_state": {"method": "r²SCAN", "program": "dft", "energy_above_hull_meV_per_atom": 0, "band_gap_eV": 3.75, "band_gap_with_spin_orbit_eV": 3.66, "magnetic_order": "none"}, "notes_on_the_results": {"on_the_method": {"known_error": "In our tests on 35 oxides of early transition metals to which it gave over 4 eV, HSE06's gap was always wider than the measured one, mostly an edge of absorption, by 1.0 eV on average."}}, "run_times": {"this_property": ["HSE06 single point with band energies (64 atoms, 8 k-points, bands at 3 k-points): 61 s on 32 vCPUs (Intel Xeon).", "HSE06 single point with band energies (64 atoms, 4 k-points, bands at 1 k-point): 43 s on 16 vCPUs (Intel Xeon).", "HSE06+SOC single point with band energies (64 atoms, 4 k-points, bands at 1 k-point): 4.2 min on 32 vCPUs (Intel Xeon).", "Together these used 3.0 vCPU-hours."]}}